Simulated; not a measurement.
{"formula": "SrPt2GaGe", "space_group": "P4/nmm", "property": "Bader charges", "method": {"name": "r²SCAN, with Bader's analysis of the density", "program": "our DFT code", "known_error": "In our tests on over 100 crystals, our DFT code's and VASP's mean charges of an element differed by 0.01 e in the median, and by about 0.3 e at most, in perchlorates, where our DFT code's match a calculation with all the electrons."}, "notes": ["Sites are numbered by element in the order of the structure's list, and are given only where an element's atoms differ by 0.05 e or more.", "A Bader charge is not an oxidation state: in a salt it's usually smaller, and in an alloy it also counts how the atoms share the space.", "Our own script averages the atoms' charges, and gives any maximum of the density on a bond between two like atoms of a non-metal or metalloid to those atoms.", "Electrons between the atoms, as in an electride, count as an atom's unless the density has a maximum there.", "The values leave out spin–orbit coupling."], "structure": {"origin_choice": 2, "cell": {"a": 4.369, "c": 10.325}, "sites": [["Sr", "2c", 0.25, 0.25, 0.2492], ["Pt", "2a", 0.75, 0.25, 0], ["Pt", "2c", 0.25, 0.25, 0.6306], ["Ga", "2b", 0.75, 0.25, 0.5], ["Ge", "2c", 0.25, 0.25, 0.875]], "relaxed_in": "r²SCAN", "starting_structure": "a calculated one from the Open Quantum Materials Database"}, "values": {"mean_charges_e": {"Sr": 1.43, "Pt": -1.12, "Ga": 0.48, "Ge": 0.33}, "charges_of_unlike_sites_e": {"Pt1": -0.86, "Pt2": -1.38}, "mean_basin_volumes_Å3": {"Sr": 17.6, "Pt": 24.8, "Ga": 15.2, "Ge": 16.2}}, "ground_state": {"method": "r²SCAN", "program": "our DFT code", "energy_above_hull_meV_per_atom": 0, "magnetic_order": "none"}, "run_times": {"this_property": ["Our DFT code, r²SCAN single point with Bader charges (10 atoms, 432 k-points): 29 s on 4 vCPUs (AMD EPYC)."]}}